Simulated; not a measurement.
{"title": "Br• breaking the Ge–Ge back bond of (*Ge)₃GeBr, on Ge(111), with one H on each top Ge atom", "sort": "a radical's attack on a back bond", "process": "chemical etching, by neutral molecules or atoms in a vacuum, with no ions, light or solvent", "equation": "(*Ge)₃GeBr + Br(g) → (*Ge)₂GeBr₂ + *Ge•", "notation": "A star marks an atom that is bound to the rest of the solid, a dot a dangling bond, and (g) one molecule or atom in the gas.", "surface": "Ge(111), with one H on each top Ge atom. On the reacting Ge atom, Br took the place of H.", "molecules": ["Br, bromine atom"], "series": [{"series": "A radical breaks one of a surface atom's bonds (the etchant: Br; the atom's end groups: Br; the atom's bonds to the solid: 3; the atom that the radical attacks: the reacting one; the kind of bond: one to the solid)", "what_changes": "the surface and its site, and where an atom has unlike bonds the one that breaks", "here": "Ge(111), with one H on each top Ge atom; site 1; (*Ge)₃GeBr; bond to *Ge (a back bond)"}, {"series": "A radical breaks one of a surface atom's bonds (the etchant: Br; the surface: Ge(111), with one H on each top Ge atom; the site: 1; the atom's end groups at first: Br; the atom that the radical attacks: the reacting one; the kind of bond: one to the solid; the earlier steps' gas: HBr)", "what_changes": "the number of earlier steps on that atom", "here": "0, (*Ge)₃GeBr, bond to *Ge (a back bond)"}, {"series": "A radical breaks one of a surface atom's bonds (the etchant: X; the surface: Ge(111), with one H on each top Ge atom; the site: 1; the bond: to *Ge (a back bond); the atom's end groups: X; the atom's bonds to the solid: 3; the atom that the radical attacks: the reacting one)", "what_changes": "the halogen X", "here": "Br"}], "method": {"slab": "The slab was cut from the bulk crystal, with 3 bilayers and an H-capped back. The lowest bilayer and its H are held. For this record DFT relaxed all but the 27 held atoms of the slab's 72 (Ge₅₄H₁₇Br), in a periodic cell of 12.00 by 12.00 Å at 120° (1.25 nm²) that is 27.5 Å high.", "dft": "Plane-wave PAW DFT, with a cutoff of 510 eV (around which the plane waves fade out), a 2×2 mesh of k-points shifted from Γ by 0.5 and 0.5 of a step, Gaussian smearing of 0.01 eV and a dipole correction. Each gas is one molecule in a box, at the same cutoff. Structures were converged on r²SCAN+rVV10's own forces, to 0.03 eV/Å unless a doubt says otherwise, by our optimiser, in which a learned potential only chooses the next point. Each energy is then a single point with a search for lower electronic states, magnetic ones included. The values in HSE06-D3(BJ), rev-vdW-DF2 and RPBE are such single points on r²SCAN+rVV10's structures, and not those methods' own minima or saddles. RPBE has no dispersion term, so can put a state that dispersion binds, as it does a large adsorbed molecule, far too high.", "search": "Paths were searched with the potential PET-MAD (PET-MAD-S 1.6, learned from r²SCAN without spin), with D3(BJ) added. From 3 choices of reacting atoms it relaxed 100 poses with the bonds half made, tried to climb from 8 of them to saddles, and drove the bonds from 26 other starts, and found 8 paths, repeats included. 2 of the lowest paths were then tried in DFT. The record gives one that runs downhill from the gas if there is one, and otherwise the lowest, preferring those without side reactions. Each saddle has a negative curvature in DFT, and was followed down on both sides. A lower path, or another reaction altogether, may exist. Any barrier between the gas and the path's start wasn't searched for in DFT. Beside those counts, a second search from 26 new starts, with another learned potential, offered DFT one further path. The path that is given came from it. Paths that begin after some other reaction were refused. That was so for 6 of the first search's tries, so another reaction may come first. The lowest product was also sought by a second search, from new starts. Products with no other broken bond were also sought from every side of the bond. In a further try DFT led the etchant to the bond along 5 open lines, which PET-MAD had helped to choose. On a line, one of the etchant's atoms was held near points 0.2 Å apart while the rest relaxed roughly, and was then let go. Saddles were sought freely from the humps of any line that ended as asked. Of 5 starts, 2 gave the step's new bonds with no other change, and 3 took the etchant to another atom or bond. That gave no whole path that could be used.", "zero_point_terms": "They are harmonic, from the vibrations of 12 atoms at and around the reacting bonds, with all the others held.", "warnings": "The optimiser's points go through the program's interface for dynamics, which can warn of a trajectory's energy whenever the search jumps to an unrelated structure. A real change of electronic state at a given structure shows against its single point, and is then listed as a doubt."}, "known_errors": ["For five abstractions of H from silanes and germane by H or Br atoms in the gas, whose measured activation energies are 0.03 to 0.22 eV, r²SCAN+rVV10 and HSE06-D3(BJ) gave no barrier, and CCSD(T) on r²SCAN+rVV10's paths was 67% too low, so all missed our mark. The highest step of one atom's removal didn't predict the measured activation energies of eight whole etches of Si and SiO₂, and missed our mark. Three of those, all by halogens or their atoms, had a stage for which no path to a stable product was found, and the other five were off by 0.8 eV on average (about 80%).", "In a random 44 steps with a whole barrier, a harder search from another seed moved that by a mean 0.04 eV (3%), and lowered no highest saddle by over 0.05 eV, but in two it found only a barrier 0.3 or 0.5 eV (5 or 48%) higher. Of eight with a partial or stray path, it lowered one by 1.05 eV (75% of those barriers' mean). Of 11 with no barrier, it gave a saddle in one. ", "Energies are electronic ones, extrapolated to no smearing, with no zero-point, thermal or entropy terms and no spin–orbit coupling. They hold for this slab and coverage, and the slab's size wasn't varied for this case."], "doubts": ["Semilocal DFT spreads an unpaired electron too widely, which usually lowers a radical's barriers, and can remove them.", "Spin–orbit coupling is left out. It lowers a free halogen atom more than a bound one, so energies from the gas are too low, slightly for Cl and most for I.", "Some of these results are doubtful; see the notes after them."], "reacting_bonds": {"mechanism_searched": "The radical binds to the reacting Ge atom, and the bond parts. An attack on the bond's other atom is another step.", "site_and_mechanism": "directly", "bonds_to_form": ["Ge46–Br73"], "bonds_to_break": ["Ge46–Ge37"]}, "outcome": "One saddle was found on the path. The path's end lies 0.17 eV above the saddle, so the whole step needs more than its barrier. The step's largest rise is from the path's start to the path's end. The etchant first binds elsewhere (Ge49–Br73), so the path starts from there.", "values": [{"quantity": "barrier, for a part of the step", "definition": "The energy of the saddle less that of the path's start.", "eV": {"r²SCAN+rVV10": 0.13, "HSE06-D3(BJ)": 0.15, "rev-vdW-DF2": 0.09, "RPBE": 0.16}, "agreement": "The slab's 3 methods with dispersion span 0.06 eV, or 46% of r²SCAN+rVV10's value.", "zero_point_term_to_add_eV": {"r²SCAN+rVV10": 0.0}}, {"quantity": "saddle's energy from the gas, for a part of the step", "definition": "The energy of the saddle less that of the reactants apart. It's negative where the saddle lies below the gas's level.", "eV": {"r²SCAN+rVV10": -0.82, "HSE06-D3(BJ)": -0.6, "rev-vdW-DF2": -1.09, "RPBE": -0.5}, "agreement": "The slab's 3 methods with dispersion agree on the sign, and span 0.49 eV, or 60% of r²SCAN+rVV10's value. RPBE, without dispersion, has the same sign as r²SCAN+rVV10.", "zero_point_term_to_add_eV": {"r²SCAN+rVV10": 0.0}}, {"quantity": "largest rise", "definition": "Each method's own largest rise from one state to a later one, between the reactants and the products, among the states that it calculated. In r²SCAN+rVV10 it's from the path's start to the path's end.", "eV": {"r²SCAN+rVV10": 0.3, "HSE06-D3(BJ)": 0.17, "rev-vdW-DF2": 0.41, "RPBE": 0.46}, "agreement": "The slab's 3 methods with dispersion span 0.24 eV, or 80% of r²SCAN+rVV10's value.", "zero_point_term_to_add_eV": {"r²SCAN+rVV10": 0.0}}, {"quantity": "reaction energy", "definition": "The energy of the path's end less that of the reactants apart. It's negative where the step releases energy. The product is the minimum in which this path ends, and may not be the lowest.", "eV": {"r²SCAN+rVV10": -0.65, "HSE06-D3(BJ)": -0.59, "rev-vdW-DF2": -0.77, "RPBE": -0.2}, "agreement": "The slab's 3 methods with dispersion agree on the sign, and span 0.18 eV, or 28% of r²SCAN+rVV10's value. RPBE, without dispersion, has the same sign as r²SCAN+rVV10.", "zero_point_term_to_add_eV": {"r²SCAN+rVV10": 0.01}}], "notes": ["A separate search over sites and conformers found no product of this equation alone that lies more than 0.05 eV below this path's.", "No rate is given, since the barrier or the vibrations that were calculated don't support one.", "RPBE's values are less sure, since the program warned of the path's end (changed spin)."], "states": {"about": "All of these are r²SCAN+rVV10's, unless a key names another method. An atom's number is its place in the cell, and a bonded neighbour is any atom within about 1.3 times the sum of the covalent radii, which at a saddle can be a mere contact. Energies count from the surface before the step, with any arriving gas far away. An imaginary wavenumber is from DFT's curvature along a direction that the optimiser's model gave, so its size is a lower limit. Stiff vibrations are the harmonic ones above 1300 cm⁻¹, of the atoms around the reacting bonds alone. Bader's charges are left out where their basins were doubtful, and on a slab with covalent bonds between like atoms, where their signs can mislead. Löwdin's are on another scale, and are too positive by the electrons that their orbitals miss, as their mean shows. Atoms' moments are Hirshfeld's. A slab's gap and edges are those of the whole thin slab at its k-points, surface states and underside included, so they aren't the material's own. Those points omit Γ, so they can overstate even the slab's gap, and serve only to compare states. The dipole is the whole cell's, and is positive where its positive end is on top.", "in_order": [{"state": "the surface before the step", "is": "a minimum", "lengths_Å": {"Ge46–Ge37": 2.44}, "stiff_vibrations_per_cm": [2051, 2055], "bonded_neighbours_Å": {"Ge37": "Ge47 2.44, Ge52 2.44, Ge46 2.44, Ge28 2.44", "Ge46": "Br72 2.36, Ge40 2.44, Ge39 2.44, Ge37 2.44"}, "loewdin_charges_e": {"Ge37": 0.01, "Ge46": 0.24, "mean of all atoms": 0.03}, "gap_eV": {"r²SCAN+rVV10": 1.48, "HSE06-D3(BJ)": 1.82}, "band_edges_from_the_vacuum_eV": {"r²SCAN+rVV10": {"highest_filled": -4.97, "lowest_empty": -3.49}, "HSE06-D3(BJ)": {"highest_filled": -5.15, "lowest_empty": -3.33}}, "dipole_e_Å": -0.19}, {"state": "the arriving gas", "is": "an atom of Br", "bonded_neighbours_Å": {"Br73": "none"}, "loewdin_charges_e": {"Br73": 0.01, "mean of all atoms": 0.01}, "moments_muB": {"molecule": 1.0, "Br73": 1.0}}, {"state": "the path's start", "is": "a minimum", "energy_eV": -0.94, "lengths_Å": {"Ge46–Br73": 3.87, "Ge46–Ge37": 2.43}, "stiff_vibrations_per_cm": [2066, 2069], "bonded_neighbours_Å": {"Ge37": "Ge28 2.42, Ge46 2.43, Ge47 2.44, Ge52 2.45", "Ge46": "Br72 2.35, Ge37 2.43, Ge39 2.46, Ge40 2.47", "Br73": "Ge49 2.50"}, "loewdin_charges_e": {"Ge37": 0.02, "Ge46": 0.25, "Br73": -0.32, "mean of all atoms": 0.03}, "gap_eV": {"r²SCAN+rVV10": 0.0, "HSE06-D3(BJ)": 0.0}, "dipole_e_Å": -0.55, "other_bonds_since_the_reactants": "Ge49–Br73 formed"}, {"state": "the saddle", "is": "a saddle", "energy_eV": -0.82, "lengths_Å": {"Ge46–Br73": 2.94, "Ge46–Ge37": 2.49}, "angles_deg": {"Ge37–Ge46–Br73": 164}, "imaginary_wavenumber_per_cm": 46, "stiff_vibrations_per_cm": [2076, 2079], "bonded_neighbours_Å": {"Ge37": "Ge28 2.42, Ge47 2.45, Ge52 2.45, Ge46 2.49", "Ge46": "Br72 2.38, Br73 2.94, Ge39 2.47, Ge40 2.48, Ge37 2.49", "Br73": "Ge46 2.94"}, "loewdin_charges_e": {"Ge37": -0.01, "Ge46": 0.3, "Br73": -0.43, "mean of all atoms": 0.03}, "gap_eV": {"r²SCAN+rVV10": 0.0, "HSE06-D3(BJ)": 0.0}, "dipole_e_Å": -0.71}, {"state": "intermediate 1", "is": "a minimum", "energy_eV": -0.84, "lengths_Å": {"Ge46–Br73": 2.62, "Ge46–Ge37": 2.55}}, {"state": "the path's end", "is": "a minimum", "energy_eV": -0.65, "lengths_Å": {"Ge46–Br73": 2.41, "Ge46–Ge37": 3.14}, "stiff_vibrations_per_cm": [2070, 2073], "bonded_neighbours_Å": {"Ge37": "Ge52 2.43, Ge47 2.43, Ge28 2.43", "Ge46": "Br72 2.38, Br73 2.41, Ge39 2.48, Ge40 2.48", "Br73": "Ge46 2.41"}, "loewdin_charges_e": {"Ge37": 0.01, "Ge46": 0.37, "Br73": -0.24, "mean of all atoms": 0.03}, "moments_muB": {"cell": 1.0, "Ge37": 0.38}, "gap_eV": {"r²SCAN+rVV10": 0.31, "HSE06-D3(BJ)": 0.62}, "dipole_e_Å": -0.33}]}, "structures": {"about": "Positions in Å of the reacting groups and the atoms that hold them, with the vacuum along +z. The minima and saddles are r²SCAN+rVV10's. The slab is periodic in its plane, so two bonded atoms may be printed a cell apart.", "the path's start": "Ge28 2.00 8.09 11.57; Ge37 1.95 8.09 13.98; Ge39 4.01 4.60 14.11; Ge40 6.01 8.09 14.18; Ge46 3.92 6.95 14.82; Ge47 1.97 10.38 14.81; Ge49 7.86 6.91 15.27; Ge52 -0.05 6.96 14.80; Br72 3.39 7.12 17.10; Br73 6.74 5.79 17.21", "the saddle": "Ge28 2.00 8.08 11.61; Ge37 2.08 8.03 14.03; Ge39 4.03 4.58 14.18; Ge40 6.04 8.07 14.19; Ge46 4.03 6.90 15.06; Ge47 1.98 10.36 14.80; Ge49 8.05 6.93 14.97; Ge52 0.00 6.96 14.79; Br72 3.03 7.41 17.15; Br73 6.01 5.83 16.95", "the path's end": "Ge28 2.01 8.08 11.59; Ge37 2.01 8.07 14.02; Ge39 4.01 4.55 14.17; Ge40 6.07 8.10 14.17; Ge46 4.46 6.66 15.40; Ge47 2.01 10.38 14.80; Ge49 8.12 6.94 14.84; Ge52 0.02 6.93 14.80; Br72 2.94 7.54 17.00; Br73 5.84 5.87 17.21"}, "notes_on_the_results": {"doubts": ["Ge46–Ge37 parted between intermediate 1 and the path's end, where no saddle was located, so the saddles given are those of other parts of the step.", "One of the potential's lowest adsorbed complexes reacted as DFT relaxed it, by this step or another, so there may be a way with no barrier.", "In the path's start, the saddle and intermediate 1 the total moment doesn't fit the number of electrons, since levels are partly filled over the k-points. That is no true spin state of one reacting site.", "The program warned of the electronic state or energy of the path's end (changed spin)."]}, "run_times": ["r²SCAN+rVV10 relaxation, with the learned potential PET-MAD choosing the steps, 7 runs (72 to 73 atoms): 45 to 3,656 s each on 16 vCPUs (AMD EPYC, Intel Xeon, Intel Xeon 6975P-C).", "r²SCAN+rVV10 single point, with a search for lower electronic states, 11 runs (72 to 73 atoms): 193 to 1,707 s each on 16 vCPUs (AMD EPYC, Intel Xeon, Intel Xeon 6975P-C).", "search for the step's paths with the learned potential PET-MAD and D3(BJ) (73 atoms): 3,741 s on 16 vCPUs (AMD EPYC).", "starts for a second search with the learned potential PET-MAD and D3(BJ) (73 atoms): 231 s on 8 vCPUs (AMD EPYC).", "searches for saddles and their ends with a learned potential, and not DFT (73 atoms): 121 s on one shared H100.", "single points on a second search's paths with the learned potential PET-MAD and D3(BJ) (73 atoms): 22 s on 4 vCPUs (AMD EPYC).", "r²SCAN+rVV10 relaxation of a molecule in the DFT code, with the learned potential PET-MAD choosing the steps (1 atoms): 67 s on 8 vCPUs (AMD EPYC).", "r²SCAN+rVV10 single point of a molecule in the DFT code, with a search for lower electronic states (1 atoms): 63 s on 8 vCPUs (AMD EPYC).", "r²SCAN+rVV10 search for saddles and their ends in the DFT code, with the learned potential PET-MAD choosing the steps (73 atoms): 8,570 s on 16 vCPUs (AMD EPYC).", "search for the lowest product with the learned potential PET-MAD and D3(BJ) (73 atoms): 135 s on 16 vCPUs (Intel Xeon).", "first guesses at the step's saddles with the learned potential PET-MAD and D3(BJ) (73 atoms): 128 s on 16 vCPUs (Intel Xeon).", "relaxations with a learned potential, and not DFT (73 atoms): 27 s on one shared H100.", "checks of the proposed structures with the learned potential PET-MAD and D3(BJ) (73 atoms): 13 s on 8 vCPUs (AMD EPYC).", "rev-vdW-DF2 single point of a molecule in the DFT code, with a search for lower electronic states (1 atoms): 55 s on 8 vCPUs (AMD EPYC).", "RPBE single point of a molecule in the DFT code, with a search for lower electronic states (1 atoms): 26 s on 8 vCPUs (AMD EPYC).", "HSE06-D3(BJ) single point of a molecule in the DFT code, with a search for lower electronic states (1 atoms): 24 s on 8 vCPUs (AMD EPYC).", "rev-vdW-DF2 single point, with a search for lower electronic states (72 atoms): 116 s on 16 vCPUs (Intel Xeon).", "RPBE single point, with a search for lower electronic states (72 atoms): 132 s on 16 vCPUs (Intel Xeon).", "HSE06-D3(BJ) single point, with a search for lower electronic states (72 atoms): 988 s on 16 vCPUs (Intel Xeon).", "rev-vdW-DF2 single points on 3 structures in the DFT code, with a search for lower electronic states (73 atoms): 622 s on 16 vCPUs (Intel Xeon).", "RPBE single points on 3 structures in the DFT code, with a search for lower electronic states (73 atoms): 590 s on 16 vCPUs (Intel Xeon).", "HSE06-D3(BJ) single points on 3 structures in the DFT code, with a search for lower electronic states (73 atoms): 99 s on one H100.", "r²SCAN+rVV10 force constants by finite differences in the DFT code, 4 runs (72 to 73 atoms): 1,497 to 3,949 s each on 16 vCPUs (AMD EPYC 9755, Intel Xeon 6975P-C).", "r²SCAN+rVV10 force constants by finite differences in the DFT code (1 atoms): 67 s on 8 vCPUs (AMD EPYC).", "search for open lines to the bond with the learned potential PET-MAD and D3(BJ) (73 atoms): 273 s on 16 vCPUs (AMD EPYC).", "r²SCAN+rVV10 search for a direct attack in the DFT code, with the learned potential PET-MAD choosing the steps, 5 runs (73 atoms): 1,350 to 4,779 s each on 16 vCPUs (AMD EPYC, AMD EPYC 9755, Intel Xeon).", "search for an intact product with the learned potential PET-MAD and D3(BJ) (73 atoms): 336 s on 16 vCPUs (AMD EPYC)."]}